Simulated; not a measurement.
{"formula": "Mg2CdS3", "space_group": "Fdd2", "property": "surface energy and band edges", "of": {"face": "(1 0 0)", "termination": "Mg2CdS3, with Mg2CdS3 at 2.03 Å beneath it as cut"}, "method": {"name": "r²SCAN on a slab, with HSE06 for the band edges that are marked so", "program": "dft", "known_error": "In our tests on ten faces, ionisation energies were on average 0.4 eV off in HSE06 and 0.8 in r²SCAN, and up to 1.1 and 1.7 too low (MgO), and seven faces' affinities 0.3 and 0.4 eV off on average, and up to 0.9 and 1.2; the surface energy is untested."}, "notes": ["The band edges are the crystal's own, and leave out the face's states in the gap.", "The cut breaks 5.7 Mg–S (2.44 to 2.46 Å) and 2.9 Cd–S (2.54 to 2.55 Å) bonds per nm², for the two new faces together.", "The slab is bare and stoichiometric. A learned potential (PET-OMat) chose its cut and starting positions, from which r²SCAN relaxed it, with its middle held. A reconstruction may have been missed.", "The remaining notes are on the crystal's structure and ground state.", "The gap in r²SCAN is typically 20 to 30% too narrow, by our tests."], "structure": {"cell": {"a": 8.102, "b": 24.308, "c": 11.464}, "sites": [["Mg", "8a", 0, 0, 0], ["Mg", "8a", 0, 0, 0.4994], ["Mg", "16b", 0.0008, 0.166, 0.4989], ["Cd", "16b", 0.0007, 0.3319, 0.4992], ["S", "16b", 0.0003, 0.2464, 0.3703], ["S", "16b", 0.0077, 0.0814, 0.8751], ["S", "16b", 0.0073, 0.4171, 0.8775]], "relaxed_in": "r²SCAN", "starting_structure": "a calculated one from the Alexandria database", "slab": {"atoms": 120, "thickness_A": 20.3, "surface_cell": {"a": 11.46, "b": 13.44, "gamma": 115.2}}}, "values": {"surface_energy_J_per_m2": 0.61, "ionisation_energy_eV": 6.66, "electron_affinity_eV": 3.58, "ionisation_energy_hse06_eV": 7.04, "electron_affinity_hse06_eV": 3.47, "gap_at_face_eV": 2.95, "filled_surface_states_above_valence_top_eV": 0.13, "tensile_surface_stress_averaged_over_directions_N_per_m": 0.0, "outer_atoms_move_out_from_slab_middle_A": {"S": 0.11, "Mg": -0.37, "Cd": -0.41}}, "ground_state": {"method": "r²SCAN", "program": "dft", "energy_above_hull_meV_per_atom": 21, "magnetic_order": "none"}, "run_times": {"this_property": ["The learned potential PET-OMat, first guess at the structure, which DFT may not use (24 atoms): 7 s on 4 vCPUs (Intel Xeon).", "The learned potential PET-OMat, screening and relaxations of candidate slabs, 4 runs: from 12 s (at most 128 atoms) to 7.8 min (at most 128 atoms, 14 faces) on 16 vCPUs (AMD EPYC), summing to 11 min.", "r²SCAN relaxation in a fixed cell, 2 runs (cell with vacuum, 4 steps): 56 s (24 atoms, 9 k-points) and 3.2 min (72 atoms, 4 k-points) on 4 vCPUs (Intel Xeon 6975P-C).", "r²SCAN relaxation in a fixed cell, 3 runs (cell with vacuum): from 24 s (48 atoms, 9 k-points, 5 steps) to 2.4 min (120 atoms, 4 k-points, 5 steps) on 16 vCPUs, summing to 4.2 min.", "r²SCAN relaxation in a fixed cell (144 atoms, 1 k-point, cell with vacuum, 4 steps): 6 s on one H100 GPU.", "r²SCAN single point, 6 runs: from 17 s (24 atoms, 4 k-points, cell with vacuum) to 1.9 min (72 atoms, 4 k-points, cell with vacuum) on 4 vCPUs, summing to 5.0 min.", "r²SCAN single point, 7 runs (cell with vacuum): from 23 s (72 atoms, 2 k-points) to 4.1 min (216 atoms, 4 k-points) on 16 vCPUs, summing to 13 min.", "r²SCAN single point with band energies, 3 runs (cell with vacuum): from 93 s (48 atoms, 9 k-points, bands at 20 k-points) to 29 min (216 atoms, 4 k-points, bands at 14 k-points) on 16 vCPUs (Intel Xeon), summing to 39 min.", "r²SCAN single point with band energies (24 atoms, 15 k-points, bands at 1 k-point): 33 s on 4 vCPUs (Intel Xeon).", "HSE06 single point (24 atoms, 15 k-points): 22 s on 16 vCPUs (AMD EPYC).", "HSE06 single point, 3 runs (cell with vacuum): from 20 s (24 atoms, 4 k-points) to 5.5 min (144 atoms, 1 k-point) on 16 vCPUs (Intel Xeon), summing to 7.8 min.", "Together these used 21 vCPU-hours and 6 s of an H100.", "These runs were for 3 cuts of its faces together."]}}